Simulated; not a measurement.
{"material": "amorphous SiO₂/largely crystalline HfO₂ with an oxide layer of 50% Li and 50% Nb", "family": "dipole layers between amorphous silica and largely crystalline hafnia", "design": {"dopant": "Li", "codopant": "Nb", "share": 50}, "added_cations_1e14_per_cm2": {"Li": 3.63, "Nb": 3.63}, "method": "Learned potentials made this structure. NEP89 quenched the two films, and PET-MAD relaxed them, and then, with every mass set to 25 u, melted the middle of the stack at 5000 K, held it at 3200 K for 4.5 ps, cooled it to 1400 K in 9 ps and then to 100 K, and relaxed it. r²SCAN at 500 eV (PAW, Γ point, dipole correction) then relaxed it for up to 12 steps, towards 0.12 eV/Å. Atoms tagged 0 stayed where the potentials put them, and those tagged 2 moved as one body. The undoped stacks' and crystalline oxides' values were calculated beforehand in the DFT code, with the same PAW files. A threshold shift is the vacuum step of a blank, which is the same stack with a layer of HfO₂, less this stack's.", "check_against_measurements": "This method missed its check: for six elements, differences between mean shifts were 0.32 V off, where 0.25 was allowed and predicting no change gives 0.44. That supports a large change's direction, and not its size. The other quantities are unchecked. No measured shift was compared for Li. No measured shift was compared for Nb.", "limits": "There is no silicon channel, gate metal or fixed charge, and the layer was put at the interface by hand. The potentials have no explicit long-range electrostatics. PET-MAD's energies favour large dipoles more than r²SCAN's do, so it probably exaggerates differences between layers. The slab's free faces can set its gap. The melt's height is fixed by an assumed volume for each oxide, which the added thickness mostly repeats.", "note": "This is one small glass. Its step scatters from glass to glass by 0.6 to 1.2 V, depending on the layer, so only the mean of many is a prediction. A state's shares are as the DFT code divides it among the atoms, and another division would give other shares.", "zero_of_the_shifts": "The blank only adds HfO₂ to HfO₂, which should shift nothing, yet its vacuum step lies 0.26 ± 0.05 V from that of the stack with no layer, for an unknown cause. So the zero of these shifts is unsure by about that much, and those from the blank were mostly more negative than the measured ones.", "threshold_shift_of_all_cells_V": {"mean": -0.575, "standard_error": 0.079, "cells": 125, "mean_from_the_stack_with_no_layer": -0.315}, "r2SCAN": {"vacuum_step_hafnia_less_silica_eV": -2.303, "slab_gap_eV": 3.396, "highest_filled_state_shares": {"Si": 0.05, "O": 0.95, "Hf": 0.0, "Nb": 0.0, "Li": 0.0}, "lowest_empty_state_shares": {"Si": 0.01, "O": 0.33, "Hf": 0.06, "Nb": 0.6, "Li": 0.0}, "threshold_shift_V": 0.884, "largest_force_left_eV_per_angstrom": 0.116, "dopants": {"Li": {"effective_coordination_number": 3.24, "oxygen_bond_angstrom": 1.977, "share_of_its_oxygens_on_Si": 0.57, "share_of_its_oxygens_on_Hf": 0.36}, "Nb": {"effective_coordination_number": 3.9, "oxygen_bond_angstrom": 1.886, "share_of_its_oxygens_on_Si": 0.42, "share_of_its_oxygens_on_Hf": 0.47}}, "Si_O_Si_bridges": 42, "oxygens_on_one_Si": 13, "O_O_bonds": 0}, "structure_from_the_learned_potentials": {"cell_angstrom": [10.5, 10.5, 29.0], "elements": "Si O O Si Si Si Si O O Si Si O Si O O O O O O Si O O Si O O O O Si O Si O Si O O O O O O Si O O O Si O Si O Si Si O Si O Si Si O O Si O O O O O O O Si O Si O O O O O O O O O Hf Hf Hf O O O Hf O Hf O Hf O Hf Hf Hf O O O Hf O O Hf Hf O O Hf Hf O O O Hf O O Hf O O Hf O O O O O Hf Hf O O Hf O O Hf O O Hf Hf O O O O O O O O O O O Hf O O O Nb O Nb Li O O O O Nb O O Li O Li O Nb O O Li O", "tags": "00011000001101010111011001100101111101110100111110001101111001001010101012121222221222212211211211212121112211121121212211221222211121121121112211111111111111111111", "positions_angstrom": [[0.76, 0.581, 6.089], [4.452, 4.374, 8.255], [8.65, 3.185, 6.978], [3.719, 4.067, 12.279], [9.402, 4.632, 10.81], [4.683, 7.5, 6.789], [5.706, 1.906, 6.182], [0.191, 9.733, 6.796], [2.17, 0.05, 5.437], [8.631, 1.666, 6.389], [8.277, 7.405, 10.738], [4.495, 5.76, 10.053], [9.533, 9.768, 7.939], [3.553, 7.5, 14.845], [4.379, 6.017, 6.176], [4.255, 5.592, 12.551], [1.183, 1.844, 7.015], [3.0, 0.811, 12.19], [8.511, 5.893, 11.352], [6.984, 3.368, 15.511], [5.341, 3.475, 5.917], [5.615, 9.9, 9.473], [4.259, 6.706, 11.309], [3.704, 10.429, 7.692], [3.813, 7.754, 8.145], [5.562, 0.158, 11.9], [9.834, 7.829, 10.61], [9.352, 4.511, 7.582], [2.787, 3.875, 6.278], [0.952, 4.568, 13.17], [4.206, 8.718, 5.798], [8.719, 9.942, 16.64], [10.094, 10.11, 9.404], [2.823, 4.998, 15.88], [7.85, 2.821, 14.247], [5.397, 3.597, 15.206], [7.197, 1.58, 5.639], [7.521, 8.773, 11.299], [3.272, 4.652, 9.347], [5.224, 7.987, 11.531], [8.646, 0.603, 7.632], [3.018, 3.938, 10.829], [1.56, 3.396, 7.226], [2.054, 3.38, 8.771], [2.652, 7.354, 9.222], [2.446, 3.808, 13.285], [0.404, 8.97, 10.203], [4.42, 1.306, 11.627], [1.408, 8.382, 9.079], [7.62, 7.162, 7.937], [9.89, 1.242, 5.396], [4.726, 0.668, 8.722], [5.967, 9.334, 10.99], [4.729, 2.764, 12.33], [8.622, 8.436, 7.934], [1.433, 0.467, 12.336], [7.311, 6.982, 9.494], [4.191, 1.476, 10.011], [7.501, 4.874, 19.366], [9.582, 4.357, 9.178], [0.354, 4.46, 6.947], [1.081, 9.658, 11.472], [4.675, 0.869, 5.462], [4.265, 4.461, 6.631], [8.628, 0.628, 12.586], [3.661, 10.243, 6.067], [2.202, 5.839, 8.902], [8.454, 5.859, 7.353], [0.382, 4.652, 11.58], [5.608, 1.663, 7.799], [2.882, 7.474, 10.854], [6.298, 7.531, 7.05], [2.051, 3.225, 17.747], [6.495, 1.518, 23.602], [4.739, 6.898, 17.973], [5.057, 1.516, 22.076], [5.976, 1.365, 18.132], [10.312, 5.012, 22.072], [6.169, 10.265, 21.789], [8.94, 5.011, 23.54], [3.643, 6.772, 21.596], [10.307, 1.516, 22.073], [9.938, 3.289, 17.929], [5.055, 8.518, 22.082], [3.641, 10.27, 21.593], [7.642, 10.265, 23.174], [8.902, 3.256, 21.588], [3.412, 6.704, 19.427], [7.645, 6.764, 23.174], [7.646, 3.261, 23.172], [10.424, 5.529, 16.207], [2.216, 5.008, 19.567], [3.684, 8.522, 23.554], [0.72, 4.992, 18.161], [4.647, 2.988, 17.795], [8.895, 6.766, 21.589], [3.332, 10.254, 19.478], [8.63, 10.217, 19.549], [1.243, 8.517, 23.601], [10.039, 4.871, 19.967], [2.392, 6.766, 23.178], [8.673, 3.282, 19.526], [6.178, 3.265, 21.781], [10.021, 1.501, 19.948], [7.444, 8.488, 19.759], [3.445, 3.304, 19.481], [0.929, 3.264, 21.781], [6.501, 5.012, 23.602], [0.758, 1.62, 18.258], [4.777, 10.177, 17.979], [2.267, 8.474, 19.517], [2.394, 3.264, 23.175], [0.665, 1.418, 16.139], [10.08, 8.782, 19.831], [0.922, 6.766, 21.788], [4.767, 8.535, 19.978], [0.92, 10.267, 21.788], [8.452, 6.645, 19.538], [2.39, 10.267, 23.178], [8.936, 8.516, 23.544], [3.329, 1.233, 15.632], [5.959, 8.428, 18.317], [3.685, 1.517, 23.55], [3.65, 3.263, 21.592], [3.65, 3.237, 16.038], [6.17, 6.767, 21.79], [1.249, 5.014, 23.601], [10.306, 8.517, 22.074], [5.061, 5.014, 22.077], [10.002, 6.68, 18.34], [7.049, 2.313, 16.759], [9.688, 0.17, 17.817], [8.892, 10.267, 21.587], [4.702, 4.978, 19.931], [4.803, 1.512, 19.902], [6.496, 8.515, 23.604], [1.858, 10.347, 17.854], [7.363, 6.961, 17.697], [1.243, 1.52, 23.602], [7.483, 1.544, 19.45], [0.756, 8.405, 18.044], [9.371, 8.454, 16.838], [3.689, 5.015, 23.546], [8.935, 1.511, 23.547], [8.707, 6.471, 16.212], [8.403, 7.209, 14.679], [1.82, 0.116, 15.663], [5.917, 5.304, 18.342], [1.937, 6.731, 17.663], [0.518, 1.757, 12.034], [8.593, 10.485, 15.21], [8.656, 3.286, 11.376], [9.134, 2.259, 12.886], [7.764, 4.731, 16.018], [2.265, 1.543, 19.683], [1.362, 2.971, 10.506], [1.29, 10.479, 13.887], [8.382, 9.588, 13.638], [7.319, 10.02, 17.631], [2.137, 6.721, 15.398], [1.228, 6.05, 13.796], [1.412, 8.654, 16.019], [9.796, 3.7, 15.711], [10.406, 3.613, 13.944]]}, "structure_after_r2SCAN": {"cell_angstrom": [10.5, 10.5, 29.0], "elements": "Si O O Si Si Si Si O O Si Si O Si O O O O O O Si O O Si O O O O Si O Si O Si O O O O O O Si O O O Si O Si O Si Si O Si O Si Si O O Si O O O O O O O Si O Si O O O O O O O O O Hf Hf Hf O O O Hf O Hf O Hf O Hf Hf Hf O O O Hf O O Hf Hf O O Hf Hf O O O Hf O O Hf O O Hf O O O O O Hf Hf O O Hf O O Hf O O Hf Hf O O O O O O O O O O O Hf O O O Nb O Nb Li O O O O Nb O O Li O Li O Nb O O Li O", "tags": "00011000001101010111011001100101111101110100111110001101111001001010101012121222221222212211211211212121112211121121212211221222211121121121112211111111111111111111", "positions_angstrom": [[0.76, 0.581, 6.089], [4.452, 4.374, 8.255], [8.65, 3.185, 6.978], [3.658, 4.053, 12.296], [9.339, 4.616, 10.79], [4.683, 7.5, 6.789], [5.706, 1.906, 6.182], [0.191, 9.733, 6.796], [2.17, 0.05, 5.437], [8.631, 1.666, 6.389], [8.244, 7.409, 10.756], [4.494, 5.683, 10.104], [9.533, 9.768, 7.939], [3.224, 7.575, 14.852], [4.379, 6.017, 6.176], [4.145, 5.593, 12.585], [1.183, 1.844, 7.015], [2.901, 0.881, 12.211], [8.489, 5.892, 11.354], [6.625, 3.338, 15.358], [5.341, 3.475, 5.917], [5.602, 9.9, 9.479], [4.212, 6.673, 11.314], [3.704, 10.429, 7.692], [3.813, 7.754, 8.145], [5.443, 0.11, 11.924], [9.794, 7.851, 10.641], [9.352, 4.511, 7.582], [2.787, 3.875, 6.278], [0.845, 4.495, 13.149], [4.206, 8.718, 5.798], [8.164, 9.924, 16.462], [10.082, 10.107, 9.404], [2.496, 5.058, 15.892], [7.668, 2.85, 14.192], [5.042, 3.573, 14.981], [7.197, 1.58, 5.639], [7.46, 8.763, 11.342], [3.264, 4.622, 9.357], [5.183, 7.952, 11.526], [8.646, 0.603, 7.632], [2.925, 3.94, 10.862], [1.56, 3.396, 7.226], [2.054, 3.38, 8.771], [2.626, 7.339, 9.181], [2.387, 3.773, 13.356], [0.386, 8.946, 10.167], [4.339, 1.296, 11.622], [1.346, 8.315, 9.032], [7.62, 7.162, 7.937], [9.89, 1.242, 5.396], [4.726, 0.668, 8.722], [5.899, 9.313, 10.99], [4.676, 2.758, 12.306], [8.622, 8.436, 7.934], [1.341, 0.464, 12.27], [7.298, 7.0, 9.497], [4.147, 1.456, 10.007], [6.927, 4.855, 19.17], [9.582, 4.357, 9.178], [0.354, 4.46, 6.947], [1.148, 9.648, 11.374], [4.675, 0.869, 5.462], [4.265, 4.461, 6.631], [8.447, 0.651, 12.5], [3.661, 10.243, 6.067], [2.217, 5.816, 8.885], [8.454, 5.859, 7.353], [0.316, 4.573, 11.563], [5.608, 1.663, 7.799], [2.863, 7.45, 10.811], [6.298, 7.531, 7.05], [1.481, 3.218, 17.586], [5.89, 1.496, 23.422], [4.201, 6.863, 17.82], [4.451, 1.495, 21.896], [5.407, 1.354, 17.929], [9.707, 4.99, 21.892], [5.564, 10.244, 21.609], [8.334, 4.989, 23.36], [3.038, 6.75, 21.417], [9.702, 1.494, 21.893], [9.376, 3.27, 17.743], [4.449, 8.496, 21.902], [3.036, 10.248, 21.414], [7.037, 10.243, 22.994], [8.296, 3.234, 21.409], [2.85, 6.682, 19.26], [7.04, 6.742, 22.994], [7.04, 3.239, 22.992], [9.953, 5.556, 16.043], [1.644, 4.987, 19.424], [3.078, 8.5, 23.374], [0.177, 4.954, 17.998], [4.137, 3.015, 17.594], [8.29, 6.744, 21.41], [2.77, 10.241, 19.308], [8.051, 10.211, 19.362], [0.638, 8.495, 23.421], [9.454, 4.836, 19.789], [1.787, 6.744, 22.999], [8.097, 3.262, 19.329], [5.573, 3.243, 21.601], [9.438, 1.483, 19.767], [6.862, 8.466, 19.601], [2.876, 3.283, 19.271], [0.323, 3.242, 21.601], [5.895, 4.991, 23.422], [0.199, 1.612, 18.071], [4.219, 10.15, 17.807], [1.695, 8.454, 19.388], [1.789, 3.242, 22.995], [0.198, 1.324, 15.954], [9.496, 8.775, 19.651], [0.316, 6.744, 21.608], [4.191, 8.517, 19.802], [0.314, 10.245, 21.608], [7.877, 6.626, 19.342], [1.785, 10.246, 22.998], [8.33, 8.494, 23.364], [2.924, 1.24, 15.612], [5.401, 8.406, 18.143], [3.08, 1.495, 23.37], [3.045, 3.241, 21.413], [3.258, 3.278, 15.758], [5.565, 6.745, 21.611], [0.643, 4.992, 23.421], [9.701, 8.495, 21.894], [4.456, 4.992, 21.897], [9.464, 6.66, 18.195], [6.567, 2.277, 16.601], [9.111, 0.189, 17.63], [8.286, 10.245, 21.407], [4.127, 4.951, 19.759], [4.218, 1.493, 19.705], [5.89, 8.494, 23.424], [1.31, 10.32, 17.738], [6.848, 6.979, 17.506], [0.637, 1.498, 23.423], [6.891, 1.531, 19.267], [0.215, 8.372, 17.909], [8.873, 8.457, 16.658], [3.083, 4.993, 23.366], [8.33, 1.489, 23.367], [8.224, 6.491, 16.043], [7.89, 7.169, 14.496], [1.446, 0.079, 15.587], [5.309, 5.225, 18.168], [1.414, 6.712, 17.553], [0.388, 1.725, 11.967], [7.943, 10.41, 15.025], [8.54, 3.295, 11.332], [8.998, 2.252, 12.827], [7.322, 4.718, 15.916], [1.687, 1.538, 19.516], [1.272, 2.99, 10.455], [1.087, 10.413, 13.782], [7.908, 9.582, 13.406], [6.773, 9.983, 17.468], [1.8, 6.768, 15.346], [1.038, 5.998, 13.721], [0.969, 8.617, 15.917], [9.285, 3.777, 15.498], [10.31, 3.53, 13.92]]}, "run_times": ["melt and quench of 2 cells with the learned potential PET-MAD, 64 runs (164 atoms): 2,127 to 5,883 s each on 4 vCPUs (AMD EPYC, Intel Xeon).", "r²SCAN relaxation, 125 runs (164 atoms): 100 to 627 s each on 16 vCPUs (AMD EPYC, Intel Xeon).", "HSE06 single point, 4 runs (164 atoms): 667 to 823 s each on 16 vCPUs (AMD EPYC, Intel Xeon)."]}